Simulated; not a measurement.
{"formula": "Hf4SnC2P", "space_group": "P-6m2", "property": "Mössbauer parameters", "of": {"nucleus": "119Sn"}, "method": {"name": "r²SCAN", "program": "dft", "known_error": "In our tests its isomer shifts missed 27 measured ones by 0.12 mm/s on average, and its splittings were typically a quarter off, and too large for tin(II)."}, "notes": ["The parameters are for atoms at rest. Velocities are for the γ ray of 23.87 keV. The splitting has the sign of eQVzz, for the excited level's tabulated quadrupole moment Q of −132 mb (Stone, IAEA, INDC(NDS)-0833, 2021).", "The isomer shift is against CaSnO₃ or SnO₂, from the density at the nucleus by a straight line that is fitted to the measured shifts of 27 sites. How well it ranks similar crystals hasn't been tested.", "Spin–orbit coupling is left out, which can move the gradients at and beside Hf and Sn. In our tests it moved some heavy elements' by next to nothing, and Bi's in Bi₂Se₃ by over half."], "structure": {"cell": {"a": 3.377, "c": 13.18}, "sites": [["Hf", "2g", 0, 0, 0.3668], ["Hf", "2h", "1/3", "2/3", 0.1797], ["Sn", "1a", 0, 0, 0], ["C", "2i", "2/3", "1/3", 0.2706], ["P", "1d", "1/3", "2/3", 0.5]], "relaxed_in": "r²SCAN", "starting_structure": "a calculated one from the Open Quantum Materials Database"}, "values": {"sites": {"Sn": {"isomer_shift_mm_per_s": 2.0, "quadrupole_splitting_mm_per_s": 2.54, "Vzz_1e21_V_per_m2": -30.7, "asymmetry": 0, "Vzz_axis": "along c"}}}, "ground_state": {"method": "r²SCAN", "program": "dft", "energy_above_hull_meV_per_atom": 27, "magnetic_order": "none"}, "notes_on_the_results": {"notes": ["By Löwdin's projections, Sn's valence shell holds 1.40 s and 2.83 p electrons, of which the p orbital along the axis of Vzz holds 1.21 electrons, and the two across it 0.81 each on average. These counts move charge from anions to cations, so they compare only between sites with like neighbours, and to about 0.03 electron. In our tests such counts followed large changes of a gradient, but not always those of about 10%. In a few test crystals an s electron was worth about +3.6 mm/s of shift, and a p electron −0.4."]}, "run_times": {"this_property": ["r²SCAN single point with electric field gradients (8 atoms, 4,032 k-points): 24 s on 16 vCPUs (AMD EPYC).", "r²SCAN single point with electric field gradients (8 atoms, 1,805 k-points): 49 s on 4 vCPUs (AMD EPYC).", "r²SCAN single point (8 atoms, 900 k-points): 40 s on 4 vCPUs (AMD EPYC).", "Together these used 12 vCPU-minutes."]}}